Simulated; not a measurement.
{"property": "capture of carriers at a defect's level", "host": "monoclinic HfO₂", "formula": "HfO2", "space_group": "P2_1/c", "defect": "Au on a site of Hf", "symbol": "Au_Hf", "level": "(-4/-5)", "series": ["Capture at the levels of Au_Hf in monoclinic HfO₂", "Capture at the (-4/-5) level of Au_Hf in monoclinic HfO₂, alone and with a neighbouring defect", "Capture at the (-4/-5) level of defects on a site of Hf in monoclinic HfO₂", "Capture at the (-4/-5) level of Au on a cation's site, in several hosts"], "method": "Every value is calculated by DFT, and not measured, in our plane-wave PAW DFT code. Each is under its method's name: the screened hybrid HSE06; DD-r²SCAN, which is r²SCAN with a share of 1/ε∞ = 0.22 of unscreened exact exchange; the middle-range hybrid HISS; or plain r²SCAN, whose gap is too narrow. The cell has 144 sites, on r²SCAN's lattice, with one mean-value k-point and smooth cutoffs centred on 510 eV (HSE06 and HISS) and 540 eV (DD-r²SCAN and r²SCAN). Each charge's start came from a search of many sites, shapes and spins in r²SCAN and HSE06. HSE06 relaxed those starts. To find two states that a downhill path joins, one charge's structure is then given the other charge and relaxed. Each method relaxed both states at those spins, and followed each along the line through the minima, with closed shells kept unpolarised. Lower electronic states were searched for at both minima's structures, and not at the other points. The points take a looser SCF tolerance than the default, which moved a test's energy by under 0.2 meV. Where the carrier leaves its orbital on the defect, the difference of the two curves is extended as a straight line. Levels have Kumagai and Oba's correction (Phys. Rev. B 89, 195205), and count from that method's own band edges. The ions beyond the cell are added, as a second vibration that a point charge displaces, to the relaxation energies, Huang–Rhys factors, light, barriers and cross-sections. Cross-sections follow Alkauskas, Yan and Van de Walle (Phys. Rev. B 90, 075202), on each method's anharmonic curves. All take HSE06's electron–phonon coupling with the bands within 26 meV of the edge, uncorrected for the cell's charge, and a point charge's Sommerfeld factor at HSE06's harmonic mean mass. That analysis is by our own code. There is no spin–orbit coupling, dispersion term, vibrational entropy or narrowing of the gap by vibrations.", "lab_check": {"result": "This kind missed most of the marks that were set before it was compared with measurements. Only its levels passed. The figures are HSE06's, mostly for Si, Ge and GaN, and no gate oxide or silicon nitride was checked.", "levels": "Passed in HSE06 and DD-r²SCAN, and missed in the other two. 55 of 57 were found, and missed by 0.13 eV on average (10% of the gap), and by up to 0.67. DD-r²SCAN's missed by 0.13, HISS's by 0.18 and r²SCAN's by 0.28. Differences within a host missed by 0.14 eV, which is 90% of their mean size, though those over 0.2 eV had the right sign in 93% of pairs. The only three in oxides (Ga₂O₃ and ZnO) were all about 0.4 eV too shallow (34 to 71% of their depth). HSE06's gaps of GaN and AlN are 8% too narrow, and the other hybrids' 5 to 16% too wide. Oxides' gaps may be further off.", "relaxation_energies": "Missed. 20 were too large by 0.17 eV on average (53% of the measured mean), as an offset and not a factor, and the other hybrids' were larger still. In GaN about 0.07 eV of that comes from how the measured ones are defined. Changes within a host were good to 28%, and those over 0.1 eV had the right sign in 96% of pairs. Ten phonon energies were 37% too low, largely as they leave out the ions beyond the cell.", "light": "Missed. All 16 energies were too low, by 0.45 eV on average (17%; DD-r²SCAN's missed by 12% and HISS's by 11%) and by up to 1.3 in ZnO, though changes over 0.2 eV within a host all had the right sign. Ten widths in GaN were within 11% on average, but their order was unreliable.", "cross_sections": "Missed badly. 30 of 44 got a value. The 16 that release under three times their relaxation energy were off by a median factor of 10, and by up to 10⁵. The other 14 were off by a median factor of about 6,000, and by up to 10¹⁰ or more, nearly all too low, as were all 7 at attractive centres.", "barriers": "Missed. The cross-sections' own had a value for only 11, which missed by 0.02 eV on average, or as much as their size. Of the 16 classical barriers on the curves, 8 were under 0.1 eV, and the rest were 0.12 to 2.3 eV. So a high barrier or a small cross-section here doesn't show that the real capture is slow."}, "known_error": "A random sample, of 69 levels of 25 defects, was repeated in HSE06 in a cell about twice as large, at one k-point. In gaps over 2 eV the levels moved by 0.3% of the gap on average, the relaxation energies by 1.5% of their mean and the barriers by 5% of theirs. In narrower gaps those were 1.3%, 7% and 27%, the last mostly in a few cases. Cross-sections typically moved under twofold, but at worst by over 10⁵ (in Ge). By the later, fuller set of those repeats, about one in nine distances between the minima, and one in seven Huang–Rhys factors, moved by 10% or more. Searching 26 crossings in all coordinates changed their barriers by about 20% of their mean, and lowered 5 by over 0.1 eV. In a small cell, VASP's HSE06 repeated 172 sums of the two relaxation energies to 0.3% of their mean in the wider gaps, and to 0.5% in the narrower. In one more it ended in another electronic state, and was 55% higher. A barrier that rests on an extended curve is rough. Searching 47 defects again, with three times the random moves, found a state that was over 0.1 eV lower at 5 of their 154 stable charges (3%), all in oxides.", "definitions": "Q is the mass-weighted distance along the straight line from the higher charge's minimum (x = 0) to the lower's (x = 1). A charge's relaxation energy is its energy at the other's structure above its own minimum. Its phonon energy is from the cell's curvature along Q about that minimum, and its Huang–Rhys factor counts the phonons in its relaxation. A barrier on the curves is the least classical energy at which the two states meet, with the carrier at its band's edge. Tunnelling or a crossing off the line can make a real activation energy far lower, and a repulsive centre's field adds to it. Marcus's is (released − λ)²/4λ, for the mean relaxation energy λ, where the two are within twofold. A capture is inverted if it releases more than the final charge's relaxation energy. Light's energies are vertical ones, between the level and that band's edge. They're given where they lie in the gap and both charges keep the carrier on the defect, and don't show that it glows. A width is at half height, for a Gaussian. It takes one vibration along the line for all those in the cell, and so is narrower than they would give wherever soft and stiff ones both take part. A cross-section is for direct capture by many phonons alone, into one final structure, and is the coefficient over √(3kT/m), with the density-of-states mass. It leaves out capture through excited or hydrogen-like states, other vibrations, Auger capture and light, so a real one can be far larger. The carrier is taken to be in its band, though many oxides trap holes by themselves. A host's atom between the sites, with an empty site beside it, has sometimes just swung aside by about 1 Å, with its bonds whole. A small v is a vacancy.", "notes_with_values_in_HSE06_unless_they_name_another_method": ["In this host HSE06 traps a hole with no defect, about 0.11 eV from its band's edge. So a defect binds one only by as much as its level is deeper than that.", "Some of these results are doubtful; see the notes after them."], "band_gap_eV": {"HSE06": 5.72, "DD-r²SCAN": 6.58, "HISS": 6.58, "r²SCAN": 4.59}, "level_above_valence_band_eV": {"HSE06": 4.23, "DD-r²SCAN": 4.7, "HISS": 4.95, "r²SCAN": 3.39}, "distance_between_the_minima_u½Å": {"HSE06": 4.92, "DD-r²SCAN": 4.88, "HISS": 5.14, "r²SCAN": 4.73}, "longest_move_of_an_atom_Å": {"HSE06": 0.33, "DD-r²SCAN": 0.32, "HISS": 0.31, "r²SCAN": 0.33}, "part_of_each_relaxation_energy_from_ions_beyond_the_cell_eV": 0.28, "states": [{"charge": -4, "net_spin_μB": 1, "structure_in_HSE06": "One O lies between the sites, with 3 Hf at 2.06 to 2.34 Å, 4 O at 2.35 to 2.67 Å and 1 Au at 2.42 Å. One Au lies between the sites, with 4 O at 2.15 to 2.75 Å and 2 Hf at 2.76 to 2.83 Å. A 7-fold site of Hf is empty, 2.85 Å from the O and 1.44 Å from the Au. A 3-fold site of O is empty, 1.38 Å from the O and 1.15 Å from the Au. The two empty sites are 2.05 Å apart. Those two atoms are 2.42 Å apart.", "relaxation_energy_eV": {"HSE06": 1.18, "DD-r²SCAN": 1.21, "HISS": 1.27, "r²SCAN": 1.1}, "phonon_energy_meV": {"HSE06": 18, "DD-r²SCAN": 18, "HISS": 18, "r²SCAN": 18}, "Huang_Rhys_factor": {"HSE06": 54.0, "DD-r²SCAN": 54.0, "HISS": 59.0, "r²SCAN": 50.0}}, {"charge": -5, "net_spin_μB": 0, "structure_in_HSE06": "One O lies between the sites, with 3 Hf at 2.10 to 2.12 Å and 5 O at 2.34 to 2.68 Å. One Au lies between the sites, with 6 O at 2.23 to 2.89 Å and 2 Hf at 2.66 to 2.79 Å. A 7-fold site of Hf is empty, 3.15 Å from the O and 1.68 Å from the Au. A 3-fold site of O is empty, 1.67 Å from the O and 1.17 Å from the Au. The two empty sites are 2.05 Å apart. Those two atoms are 2.82 Å apart.", "relaxation_energy_eV": {"HSE06": 1.44, "DD-r²SCAN": 1.48, "HISS": 1.52, "r²SCAN": 1.36}, "phonon_energy_meV": {"HSE06": 21, "DD-r²SCAN": 21, "HISS": 21, "r²SCAN": 21}, "Huang_Rhys_factor": {"HSE06": 58.0, "DD-r²SCAN": 59.0, "HISS": 63.0, "r²SCAN": 54.0}}], "electron_capture": {"reaction": "Au_Hf(-4) + e⁻ → Au_Hf(-5)", "centre": "repulsive", "energy_released_eV": {"HSE06": 1.49, "DD-r²SCAN": 1.88, "HISS": 1.63, "r²SCAN": 1.2}, "barrier_on_the_curves_eV": {"HSE06": 0.0, "DD-r²SCAN": 0.03, "HISS": 0.0, "r²SCAN": 0.0}, "Marcus's_barrier_eV": {"HSE06": 0.01, "DD-r²SCAN": 0.05, "HISS": 0.01, "r²SCAN": 0.0}, "emitted_light_eV": {"DD-r²SCAN": 0.4, "HISS": 0.11}, "absorbed_light_that_frees_the_carrier_eV": {"HSE06": 2.67, "DD-r²SCAN": 3.09, "HISS": 2.89, "r²SCAN": 2.29}, "doubts_on_the_cross_section": "The coupling along the line is very weak, as it is where symmetry forbids it, so other vibrations, or a band just past the edge, may carry the capture. A point charge overstates the repulsion of so heavy or weakly screened a carrier.", "direct_multiphonon_cross_section_at_300_K_cm²": {"HSE06": 1.3e-22, "DD-r²SCAN": 6.6e-23, "HISS": 1.4e-22, "r²SCAN": 9.6e-23}, "its_range_among_the_hybrids_in_decades": 0.3, "in_HSE06": {"coupling_eV_per_u½Å": 0.0037, "coupling_taken_at": "Au_Hf(-5)", "Sommerfeld_factor_at_300_K": 1.7e-07, "coefficient_at_300_K_cm³_per_s": 1.2e-15, "cross_section_cm²": {"150 K": 1.5e-24, "450 K": 1e-21}, "its_activation_energy_near_300_K_eV": 0.14}}, "hole_capture": {"reaction": "Au_Hf(-5) + h⁺ → Au_Hf(-4)", "centre": "attractive", "energy_released_eV": {"HSE06": 4.23, "DD-r²SCAN": 4.7, "HISS": 4.95, "r²SCAN": 3.39}, "barrier_on_the_curves_eV": {"HSE06": "over 2.5", "DD-r²SCAN": "over 2.5", "HISS": "over 2.5"}, "Marcus's_barrier_eV": {"HSE06": 1.62, "DD-r²SCAN": 2.1, "HISS": 2.27, "r²SCAN": 0.95}, "emitted_light_eV": {"HSE06": 3.05, "DD-r²SCAN": 3.49, "HISS": 3.68, "r²SCAN": 2.29}, "its_width_at_0_K_eV": {"HSE06": 0.45, "DD-r²SCAN": 0.46, "HISS": 0.46, "r²SCAN": 0.44}, "absorbed_light_that_frees_the_carrier_eV": {"HSE06": 5.67, "DD-r²SCAN": 6.18, "HISS": 6.47}, "doubts_on_the_cross_section": "In HSE06 the capture releases over three times its relaxation energy, where one vibration gives far too little, and other routes usually take over. An attractive centre often captures much faster through its hydrogen-like states.", "direct_multiphonon_cross_section_at_300_K_cm²": {"HSE06": "under 1e-24", "DD-r²SCAN": "under 1e-24", "HISS": "under 1e-24", "r²SCAN": "under 1e-24"}, "in_HSE06": {"coupling_eV_per_u½Å": 0.02, "coupling_taken_at": "Au_Hf(-4)", "Sommerfeld_factor_at_300_K": 75.0}}, "agreement_between_methods": {"the_level_lies": {"in the gap's upper half": "HSE06, DD-r²SCAN, HISS and r²SCAN"}, "the_lower_barrier_on_the_curves_is": {"the electron's": "HSE06, DD-r²SCAN, HISS and r²SCAN"}, "the_electron's_capture_is": {"inverted": "HSE06, DD-r²SCAN and HISS", "not inverted": "r²SCAN"}, "the_hole's_capture_is": {"inverted": "HSE06, DD-r²SCAN, HISS and r²SCAN"}, "range_of_λ_among_the_hybrids_as_percent_of_its_mean": 6}, "atoms_in_HSE06": {"orbital_that_takes_the_carrier": "By Löwdin's projections at x = 0.5 and one k-point, which can make like atoms differ, it has 31% on Au1 (mostly s), 16% on Hf1 (mostly d), 11% on O1 (mostly p), 8% on O2 (mostly p), 6% on Hf2 (mostly d) and 5% on Hf4 (mostly d), and 2% on the half of the atoms that is furthest from the defect.", "bonds_and_near_distances_that_change_most_Å_from_-4_to_-5": ["O1–Au1 2.423 → 2.822", "Hf3–O1 2.343 → 2.115", "Hf5–O5 3.158 → 2.955", "Hf3–O13 2.324 → 2.487", "Hf3–O12 2.458 → 2.577", "Hf1–Au1 2.756 → 2.660"], "columns": "atom | place at x = 0, in Å from the defect's middle | move to x = 1, in Å | moments at x = 0 and 1, in μB | Bader charges likewise", "nearest_atoms": ["O1 | 0.38 1.26 0.89 | 0.10 0.18 0.26 | 0.17 0.00 | -1.27 -1.35", "Au1 | 0.16 -0.54 -0.72 | 0.25 -0.08 -0.06 | 0.31 0.00 | -0.01 -0.46", "Hf1 | 1.68 1.75 -0.63 | -0.04 -0.02 0.03 | 0.12 0.00 | 2.64 2.61", "Hf2 | 1.19 -0.41 1.91 | -0.02 0.01 -0.02 | 0.04 0.00 | 2.69 2.66", "O2 | -0.05 -2.67 -0.91 | -0.09 -0.11 0.02 | 0.09 0.00 | -1.24 -1.27", "O3 | -0.34 -1.63 1.75 | -0.01 -0.01 -0.06 | 0.00 0.00 | -1.29 -1.29", "O4 | -1.83 0.70 -1.77 | -0.02 0.01 -0.02 | 0.01 0.00 | -1.36 -1.36", "Hf3 | -1.34 1.99 2.30 | 0.11 -0.05 -0.02 | 0.01 0.00 | 2.77 2.74", "O5 | -0.03 0.68 3.12 | -0.06 -0.16 0.10 | 0.01 0.00 | -1.34 -1.34", "O6 | -2.90 -2.13 0.91 | -0.02 0.00 0.00 | 0.00 0.00 | -1.37 -1.37", "O7 | -2.39 0.78 1.05 | 0.02 0.01 -0.01 | 0.00 0.00 | -1.35 -1.36", "O8 | -2.38 -2.05 -2.01 | -0.02 0.00 -0.01 | 0.00 0.00 | -1.37 -1.37", "O9 | 2.91 0.62 0.96 | 0.03 0.00 0.01 | 0.01 0.00 | -1.43 -1.43", "O10 | 0.07 2.94 -1.07 | -0.06 -0.07 0.05 | 0.00 0.00 | -1.36 -1.36", "O11 | 1.09 1.23 -2.69 | 0.04 0.08 -0.07 | 0.05 0.00 | -1.36 -1.36", "Hf4 | 2.15 -0.43 -3.21 | -0.03 0.02 0.04 | 0.04 0.00 | 2.73 2.70", "O12 | -2.69 3.24 0.66 | -0.04 0.02 -0.02 | 0.00 0.00 | -1.41 -1.40", "O13 | -3.05 3.20 3.31 | -0.03 0.03 0.03 | 0.00 0.00 | -1.42 -1.42", "Hf5 | -1.99 -0.89 5.04 | 0.01 0.02 -0.01 | 0.00 0.00 | 2.76 2.76"]}, "curves_in_HSE06": {"columns": "x | Q in u½Å | the cell's energy in eV above its own minimum, of Au_Hf(-4) | of Au_Hf(-5). Brackets mark a point that the curve leaves out, as one charge's electrons are changing their state there or before it, and a dash one that wasn't obtained.", "points": ["-1.74 | -8.55 | 2.799 | –", "-1.27 | -6.26 | 1.396 | –", "-0.82 | -4.01 | 0.590 | (2.969)", "-0.39 | -1.94 | 0.141 | 2.066", "0.00 | 0.00 | 0.000 | 1.160", "0.25 | 1.23 | 0.056 | 0.678", "0.50 | 2.46 | 0.224 | 0.311", "0.75 | 3.69 | 0.502 | 0.080", "1.00 | 4.92 | 0.891 | 0.000", "1.33 | 6.56 | 1.587 | 0.149", "1.67 | 8.20 | 2.501 | 0.608", "2.00 | 9.86 | 3.675 | 1.405", "2.35 | 11.59 | 5.187 | 2.601"]}, "host_crystal": {"primitive_cell_Å": ["5.1136 0.0000 -0.0068", "0.0000 5.1816 0.0000", "-0.8647 0.0000 5.2237"], "supercell_matrix": [[-1, 2, -1], [1, 2, 1], [2, -1, -1]], "nearest_image_Å": 12.4, "means_over_directions_in_r²SCAN": {"optical_permittivity": 4.55, "static_permittivity": 17.6, "mean_longitudinal_optical_phonon_meV": 83}, "masses_of_one_band_and_valley_in_HSE06": {"electron": {"density_of_states": 1.6, "harmonic_mean": 1.3}, "hole": {"density_of_states": 3.1, "harmonic_mean": 2.7}}}, "notes_on_the_results": {"notes_with_values_in_HSE06_unless_they_name_another_method": ["In Au_Hf(-4), Au has left its site.", "Au_Hf(-4) is never the lowest charge (a negative U), by at least 0.63 eV: -3 and -5 are equal at 4.86 eV from the valence band's edge.", "In Au_Hf(-5), Au has left its site.", "In HSE06, DD-r²SCAN, HISS and r²SCAN the charge correction of Au_Hf(-5) is large or fits poorly, so the level is less sure."]}, "run_times": ["HSE06 relaxation and search for lower electronic states in our DFT code, 3 runs (144 atoms): 33 s each on one H200.", "HSE06 in our DFT code: both charges' relaxations, the points of both curves, and the searches for lower electronic states (144 atoms): 223 s on one H200.", "HSE06 relaxation of the perfect supercell, and band edges in the primitive cell, in our DFT code (144 atoms): 19 s on one H200.", "HSE06 electron–phonon couplings with the band edges in our DFT code (144 atoms): 169 s on one H200.", "DD-r²SCAN in our DFT code: both charges' relaxations, the points of both curves, and the searches for lower electronic states (144 atoms): 286 s on one H200.", "DD-r²SCAN relaxation of the perfect supercell, and band edges in the primitive cell, in our DFT code (144 atoms): 17 s on one H200.", "HISS in our DFT code: both charges' relaxations, the points of both curves, and the searches for lower electronic states (144 atoms): 313 s on one H200.", "HISS relaxation of the perfect supercell, and band edges in the primitive cell, in our DFT code (144 atoms): 49 s on one H200.", "r²SCAN in our DFT code: both charges' relaxations, the points of both curves, and the searches for lower electronic states (144 atoms): 1,070 s on 32 vCPUs (Intel Xeon).", "r²SCAN relaxation of the perfect supercell, and band edges in the primitive cell, in our DFT code (144 atoms): 20 s on 32 vCPUs (AMD EPYC)."]}